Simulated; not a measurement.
{"material": "Pm-3m LaAlO₃(110) on I4/mmm WSi₂(001), which rearranged", "what": "A dielectric film's permittivity, and the inverse capacitance of its ideal interface, calculated in r²SCAN+rVV10", "check_against_measurements": "The interface capacitance from this method failed its check against measurements, so it is only an ideal, abrupt interface's and shouldn't be taken for a real device's. On six measured capacitors it did worse than guessing, being about 60 m²/F too low for two of amorphous Al₂O₃, for which sapphire stood in, and from 7 too low to 9 too high for the others. The permittivities were far better than guessing, but also missed the bars that were set beforehand: the static one through a few crystals with soft modes, and the electronic one narrowly.", "cell": {"method": "Both lattices are from r²SCAN+rVV10 in VASP, and the electrode is strained to fit the film. This is the pair's smallest fit, whose faces needn't be those that would grow. The learned potential PET-MAD, with D3's dispersion, relaxed 32 placings and chose the endings and how the two lie. r²SCAN+rVV10 in our DFT code then relaxed the stack to 0.01 eV/Å, within any symmetry that it nearly had, and with the electrode's last 3 Å held where that potential left it. The DFT runs have no spin. It wasn't searched for unstable modes, and nothing tests whether the two would react.", "film": {"bulk_lattice_lengths_A": [3.775, 3.775, 3.775], "atoms": 120, "thickness_between_outer_atoms_A": 21.0, "plane_at_the_interface_before_relaxing": "3 O"}, "electrode": {"bulk_lattice_lengths_A": [3.204, 3.204, 7.795], "atoms": 54, "thickness_between_outer_atoms_A": 11.0, "plane_at_the_interface_before_relaxing": "6 Si", "strain_in_the_plane": "+2.0% and −3.8%"}, "shortest_distance_across": "1.69 Å, from the electrode's Si to the film's O"}, "warnings": ["Some of these results are doubtful; see the notes after them."], "definitions": "The permittivity is along the film's normal. For a film of thickness t, 1/C per area is t/(ε ε₀) plus this one interface's inverse capacitance, and a capacitor's other interface adds its own. t counts from where the film would begin if all its atoms had the density of its middle, and each Å by which that plane is moved into the film adds 11.29/ε m²/F. A negative value only means that the film acts thinner than t. The added oxide thickness is the same quantity in Å of SiO₂. The electrode's imperfect screening is included. A small part of that, the Fermi level's rise within its bands, was worked out from its levels outside the program. Here t counts from 0.96 Å above the electrode's highest atom. Our DFT code's own output counts t from the input's dielectric_boundary, midway between the two sides, and lacks that small part, so it prints another value.", "with_relaxed_ions": {"method": "r²SCAN+rVV10, on 4×3 k-points with 0.15 eV of Gaussian smearing. A charged sheet over the film draws in 3×10¹² electrons per cm², and the values come from a straight line through the potential's change in the film. The ions relax in its field, at 0 K, with the film free along its normal and in shear but clamped in its plane. Constant forces cancel those that the first relaxation left.", "program": "Our DFT code (PAW, 500 eV)", "known_error": "The permittivity was a median of 4% from measurements at room temperature, on 39 crystals, but four of the five measured above 30 came out 18 to 110% too high. The inverse capacitance failed its check, and in trials on about 40 stacks a thicker film, a tighter relaxation or an electrode's finer k-mesh moved it by up to 0.8 m²/F, but for one that then fell into another structure.", "warnings": ["Some of these results are doubtful; see the notes after them."], "errors_from_the_lines_bend_and_any_leak_alone": {"permittivity": 0.4, "inverse_capacitance_m2_per_F": 0.05}, "static_permittivity": 29.6, "inverse_interface_capacitance_m2_per_F": 1.2, "added_oxide_thickness_A": 0.4, "notes_on_the_results": {"warnings": ["The gate stack's results may be inaccurate because the permittivity varies by 1.2% near the middle of the film. Use a thicker film of one material."]}}, "with_frozen_ions": {"method": "r²SCAN+rVV10, on 4×3 k-points with 0.15 eV of Gaussian smearing. A charged sheet over the film draws in 3×10¹² electrons per cm², and the values come from a straight line through the potential's change in the film. The ions are frozen.", "program": "Our DFT code (PAW, 500 eV)", "known_error": "The permittivity was 5% too high on average, against 36 measured crystals. This inverse capacitance wasn't compared with measurements. A k-mesh twice as fine moved it by up to 0.3 m²/F on ten electrodes. VASP repeated it within 0.5 on five of the six stacks that had a value in both codes.", "errors_from_the_lines_bend_and_any_leak_alone": {"permittivity": 0.01, "inverse_capacitance_m2_per_F": 0.08}, "electronic_permittivity": 4.48, "inverse_interface_capacitance_m2_per_F": 0.5, "added_oxide_thickness_A": 0.2}, "bulk_crystal": {"method": "The dielectric response of the film's bulk crystal in r²SCAN+rVV10, along the film's normal, at 0 K and in a fixed cell", "program": "our DFT code", "known_error": "Against measurements, the electronic value was 5% too high on average (41 crystals). The static one was a median of 5% off (43), but up to 60% too high where a mode is soft, and over three times too high in rutile.", "pressure_at_this_lattice_GPa": 0.5, "static_permittivity": 29.5, "electronic_permittivity": 4.48}, "structure": {"about": "As relaxed above. The first 120 atoms are the film's.", "cell_in_the_plane_A": [[3.775, 5.338], [-7.55, 5.338]], "symbols": "O La Al O O O La Al O O O La Al O O O La Al O O O La Al O O O La Al O O O La Al O O O La Al O O O La Al O O O La Al O O O La Al O O O La Al O O O La Al O O O La Al O O O La Al O O O La Al O O O La Al O O O La Al O O O La Al O O O La Al O O O La Al O O O La Al O O O La Al O O O La Al O O Si W Si Si W Si Si W Si Si W Si Si W Si Si W Si Si W Si Si W Si Si W Si Si W Si Si W Si Si W Si Si W Si Si W Si Si W Si Si W Si Si W Si Si W Si", "positions_A": "-1.87 6.95 39.04; -3.76 7.93 38.11; -1.87 5.47 37.97; -3.76 5.17 38.13; -1.87 9.24 36.87; -1.87 6.52 36.51; -3.76 10.61 35.35; -1.87 7.98 35.37; -3.76 8.00 35.37; -1.87 6.74 33.92; -5.65 4.05 34.11; -3.76 7.97 32.68; -5.65 5.31 32.68; -3.76 10.64 32.69; -5.65 3.92 31.40; -1.87 6.58 31.28; -3.76 5.30 30.01; -1.87 7.97 30.01; -3.76 7.97 30.01; -1.88 6.68 28.62; -5.65 4.00 28.72; -3.76 7.97 27.34; -1.87 5.30 27.34; -3.76 5.30 27.34; -1.87 9.26 26.04; -1.88 6.58 25.94; -3.76 5.30 24.67; -1.88 7.97 24.66; -3.76 7.97 24.68; -1.88 6.70 23.23; -5.64 4.00 23.38; -3.82 7.95 22.00; -1.87 5.29 21.99; -3.77 5.30 22.00; -1.91 9.27 20.72; -1.87 6.44 20.46; -3.81 5.21 19.34; -1.90 7.95 19.48; -3.77 7.80 19.50; -2.04 8.96 18.04; -5.65 6.95 39.04; 0.01 2.59 38.11; -5.65 5.47 37.97; -3.76 10.51 38.13; 1.90 3.90 36.87; -5.65 6.52 36.51; 0.01 5.27 35.35; 1.90 2.64 35.37; 0.01 2.66 35.37; -5.65 6.73 33.92; 1.90 4.05 34.11; 0.01 2.63 32.68; 1.90 5.31 32.68; 0.01 5.30 32.69; 1.90 3.92 31.40; -5.65 6.58 31.29; 0.02 -0.04 30.01; 1.90 2.63 30.01; 0.01 2.63 30.01; -5.65 6.67 28.64; 1.90 4.00 28.72; 0.01 2.63 27.34; -5.65 5.30 27.34; 0.01 -0.04 27.34; 1.90 3.93 26.04; -5.65 6.60 25.97; 0.01 -0.04 24.66; -5.65 7.97 24.68; 0.01 2.62 24.67; -5.65 6.67 23.30; 1.89 4.01 23.37; 0.04 2.62 21.97; -5.66 5.29 22.02; 0.01 -0.05 22.03; 1.90 3.89 20.72; -5.70 6.57 20.62; -7.41 5.33 19.27; -5.61 8.02 19.31; 0.01 2.65 19.37; 2.11 4.34 18.16; -1.87 1.61 39.04; 0.01 7.93 38.11; 1.90 5.47 37.97; 0.01 5.17 38.13; -1.87 3.90 36.87; 1.90 6.52 36.51; -3.76 5.28 35.35; -1.87 2.64 35.37; -3.76 2.66 35.37; -1.87 1.40 33.92; -1.87 4.05 34.11; -3.76 2.63 32.68; -1.87 5.31 32.68; -3.76 5.30 32.69; -1.87 3.91 31.41; -1.87 1.24 31.28; 0.01 5.30 30.01; -1.87 2.63 30.01; -3.76 2.63 30.01; -1.87 1.34 28.62; -1.87 4.01 28.72; 0.01 7.97 27.33; 1.90 5.30 27.33; 0.01 5.30 27.34; -1.87 3.91 26.06; -1.87 1.24 25.94; 0.02 5.29 24.66; -1.87 2.63 24.66; 0.02 7.96 24.68; -1.87 1.37 23.23; -1.87 4.04 23.41; -3.75 2.62 22.04; 1.91 5.29 21.96; 0.03 5.33 21.99; -1.86 3.87 20.79; 1.97 6.50 20.44; 0.06 5.23 19.27; -1.89 2.70 19.41; 0.00 7.95 19.53; -1.91 4.02 18.13; -2.41 8.41 6.00; -4.61 7.97 7.31; -2.41 8.41 8.55; -4.62 7.97 9.88; -2.41 8.41 11.18; -4.62 7.96 12.50; -2.41 8.44 13.80; -4.57 7.95 15.09; -2.26 8.54 16.42; 0.11 6.63 6.00; -2.10 6.19 7.31; 0.11 6.63 8.55; -2.09 6.19 9.87; 0.11 6.63 11.17; -2.09 6.20 12.49; 0.15 6.61 13.80; -2.02 6.24 15.10; 0.17 6.65 16.56; 2.63 4.85 6.00; 0.42 4.41 7.31; 2.62 4.85 8.55; 0.42 4.41 9.87; 2.63 4.85 11.18; 0.42 4.40 12.49; 2.59 4.82 13.81; 0.37 4.46 15.02; 2.36 4.64 16.47; -4.30 5.74 6.00; -6.50 5.30 7.31; -4.30 5.74 8.55; -6.50 5.30 9.87; -4.30 5.74 11.18; -6.50 5.31 12.51; -4.29 5.73 13.83; -6.57 5.31 15.13; -4.06 5.58 16.35; -1.78 3.96 6.00; -3.98 3.52 7.31; -1.78 3.96 8.55; -3.99 3.52 9.87; -1.78 3.97 11.17; -3.98 3.52 12.48; -1.77 3.94 13.78; -3.95 3.49 15.01; -1.74 3.92 16.42; 0.74 2.18 6.00; -1.47 1.74 7.31; 0.74 2.18 8.55; -1.47 1.73 9.87; 0.73 2.18 11.19; -1.46 1.74 12.50; 0.72 2.21 13.91; -1.50 1.70 15.10; 1.76 1.50 17.03"}, "notes_on_the_results": {"warnings": ["The electrode's bonds have changed by 0.16 Å rms since it was joined, so it may no longer have the named structure.", "At the interface, 1 Si of the electrode's atoms lost at least half of their bonds within it."]}, "run_times": ["structure search with the learned potential PET-MAD and D3 (174 atoms): 228 s on 16 vCPUs (AMD EPYC).", "r²SCAN+rVV10 relaxation of the stack in our DFT code (174 atoms): 690 s on 32 vCPUs (AMD EPYC).", "r²SCAN+rVV10 gating of the stack with frozen ions in our DFT code (174 atoms): 533 s on 32 vCPUs (AMD EPYC).", "r²SCAN+rVV10 gating of the stack with relaxed ions in our DFT code (174 atoms): 2,687 s on 60 vCPUs (Intel Xeon).", "r²SCAN+rVV10 dielectric response of the bulk crystal in our DFT code (5 atoms): 20 s on 16 vCPUs (AMD EPYC)."]}